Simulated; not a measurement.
{"formula": "La3Ru2Sn3", "space_group": "C2/m", "property": "orbital make-up of the electronic states", "method": {"name": "r²SCAN, with Löwdin's projections of the states", "program": "our DFT code", "known_error": "In our tests on 61 crystals, our DFT code and VASP agreed within 0.05 eV on a centre and 1 point on a share nine times in ten, but another choice of orbitals often changes a share by 10 to 60% of itself, and typically moves a centre by 0.1 eV, or by 0.3 for an early metal's d and 0.7 for a metal's p."}, "notes": ["Our DFT code projects the states on free atoms' orbitals, made orthogonal by Löwdin's method, and our own script averages over energy, so counts and shares are approximate.", "A shell's centre is the mean energy of the middle 80% of its filled states, over all its element's atoms, and its marks are the means around their 10% and 90% points. Its count includes its share of the bonds, so a formally empty shell has one too.", "Energies are from the Fermi level, and states are counted down to −12 eV, or −17 for La 5d, Sn 5s and Sn 5p. A shell may have gaps between its marks, so its centre is a mean and needn't be a level. Weight in a distant band can pull a mark far out, and the centre too.", "Densities of states are of both spins, and are converged to about 5%, except beside narrow peaks and in dips. Those at the Fermi level are averaged over about 0.1 eV, so beside a steep edge they take in its tail.", "The rest of the states lies in shells that aren't named, such as most elements' outer s, or in no orbital, as between the atoms. Most metals' empty p shells aren't projected on, so their neighbours' counts and shares take in part of that weight.", "The d shell of La is wide enough to take in part of the neighbours' states, so its weight in the filled states and at the Fermi level can be too high.", "The f shell of La is empty in the free atom, so its count is mixed in from other states, and its weight in the filled states and at the Fermi level depends much on the projection.", "These states are calculated without spin–orbit coupling, which would split Sn 5p."], "values": {"filled_shells": {"La 5d": {"electrons_per_atom": 2.1, "centre_eV": -2.33, "lower_mark_eV": -6.0, "upper_mark_eV": -0.6}, "La 4f": {"electrons_per_atom": 0.2, "centre_eV": -1.43, "lower_mark_eV": -3.2, "upper_mark_eV": -0.3}, "Ru 4d": {"electrons_per_atom": 7.4, "centre_eV": -2.11, "lower_mark_eV": -3.6, "upper_mark_eV": -0.8}, "Sn 5s": {"electrons_per_atom": 1.4, "centre_eV": -7.5, "lower_mark_eV": -8.5, "upper_mark_eV": -4.3}, "Sn 5p": {"electrons_per_atom": 2.7, "centre_eV": -2.4, "lower_mark_eV": -4.5, "upper_mark_eV": -0.6}}, "states_at_the_fermi_level_per_eV_per_atom": 0.59, "mean_states_per_eV_per_atom_in_ranges_from_the_fermi_level": {"−1.5 to 0 eV": 0.79, "−0.3 to 0 eV": 0.52, "0 to 0.3 eV": 0.44, "0 to 1.5 eV": 0.66}, "shares_at_the_fermi_level_percent": {"Sn 5p": 29, "Ru 4d": 28, "La 5d": 26, "La 4f": 7, "Sn 5s": 4, "the rest": 8}, "states_at_the_fermi_level_per_eV_per_atom_of_its_element": {"La 5d": 0.4, "La 4f": 0.1, "Ru 4d": 0.65, "Sn 5s": 0.055, "Sn 5p": 0.45}}, "structure": {"cell": {"a": 16.809, "b": 4.826, "c": 5.199, "beta": 98.56}, "sites": [["La", "2a", 0, 0, 0], ["La", "4i", 0.1684, 0, 0.5737], ["Ru", "4i", 0.2074, 0, 0.0963], ["Sn", "2d", 0, 0.5, 0.5], ["Sn", "4i", 0.3598, 0, 0.9477]], "relaxed_in": "r²SCAN", "starting_structure": "a calculated one from the Alexandria database"}, "ground_state": {"method": "r²SCAN", "program": "our DFT code", "energy_above_hull_meV_per_atom": 21, "magnetic_order": "none"}, "notes_on_the_results": {"notes": ["Within 1.5 eV of the Fermi level the density of states, per eV and atom and averaged over about 0.1 eV, is highest (1.12) at −1.45 eV. Within 1.5 eV of the Fermi level it is lowest (0.24) at +0.30 eV."]}, "run_times": {"this_property": ["Our DFT code, r²SCAN single point with density of states (8 atoms, 448 k-points, 2,548-point k-mesh for the density of states): 47 s on 16 vCPUs (AMD EPYC)."]}}